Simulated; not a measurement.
{"formula": "Ti6Zn7", "space_group": "R-3m", "property": "electric field gradients and quadrupole couplings", "method": {"name": "r²SCAN", "program": "dft", "known_error": "In our tests on 74 crystals, none a known magnet or with a U, 83 quadrupole couplings lay typically 10% from the measured ones, but small ones can be far off, and in four salts with nearly degenerate d orbitals Fe's Mössbauer splittings were mostly 1.6 to 3 times too large."}, "notes": ["The gradients are for atoms at rest. Vzz is the tensor's principal value of largest size. A coupling is the size of eQVzz/h, for the isotope's tabulated quadrupole moment Q (Stone, IAEA, INDC(NDS)-0833, 2021). A site's number counts its element's sites in the structure's order.", "The gradients are those of the magnetic state, whose order, uneven filling of the orbitals or slight distortion can give a site a gradient or an asymmetry that the structure's symmetry forbids. Where it makes a site's atoms differ, the largest is given. An NQR line leaves out the hyperfine field of that order, which would split it.", "The remaining notes are on the crystal's structure and ground state.", "r²SCAN can give a metal moments that are too large, or that the real one lacks, and can choose the wrong order."], "caution": "Some of these results are doubtful; see the notes after them.", "values": {"sites": {"Ti1": {"Vzz_1e21_V_per_m2": 1.67, "asymmetry": 0.0, "isotope": "49Ti", "quadrupole_coupling_size_MHz": 9.97, "highest_NQR_line_MHz": 2.14}, "Ti2": {"Vzz_1e21_V_per_m2": -0.2, "asymmetry": 0.0, "isotope": "49Ti", "quadrupole_coupling_size_MHz": 1.2, "highest_NQR_line_MHz": 0.258}, "Ti3": {"Vzz_1e21_V_per_m2": 4.16, "asymmetry": 0.0, "isotope": "49Ti", "quadrupole_coupling_size_MHz": 24.9, "highest_NQR_line_MHz": 5.33}, "Zn1": {"Vzz_1e21_V_per_m2": 2.28, "asymmetry": 0.0, "Vzz_axis": "along c", "isotope": "67Zn", "quadrupole_coupling_size_MHz": 6.72, "highest_NQR_line_MHz": 2.02}, "Zn2": {"Vzz_1e21_V_per_m2": 2.82, "asymmetry": 0.34, "Vzz_axis": "at 32° to its shortest bond (to Zn)", "isotope": "67Zn", "quadrupole_coupling_size_MHz": 8.31, "highest_NQR_line_MHz": 2.44}}}, "structure": {"cell": {"a": 4.999, "c": 27.272}, "sites": [["Ti", "6c", 0, 0, 0.1662], ["Ti", "6c", 0, 0, 0.3508], ["Ti", "6c", 0, 0, 0.4552], ["Zn", "3a", 0, 0, 0], ["Zn", "18h", 0.1647, 0.8353, 0.7428]], "relaxed_in": "r²SCAN", "starting_structure": "a calculated one from the Open Quantum Materials Database"}, "ground_state": {"method": "r²SCAN", "program": "dft", "energy_above_hull_meV_per_atom": 17, "magnetic_order": "antiferromagnetic", "kind_of_order_is_decided_in_this_method": false}, "notes_on_the_results": {"notes": ["At Ti1, Ti2 and Ti3, a coarser mesh of k-points may change the gradient by up to a quarter, or by 0.04 × 10²¹ V/m² where it is small.", "The remaining notes are on the crystal's structure and ground state.", "The magnetic order is undecided, since the lowest states are too close to rank with confidence."]}, "run_times": {"this_property": ["r²SCAN single point with electric field gradients, 2 runs (26 atoms, spin-polarised): 95 s (169 k-points) and 98 s (289 k-points) on 16 vCPUs (AMD EPYC)."]}}